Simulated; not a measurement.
{"formula": "Ag3MnSc3S8", "space_group": "R-3m", "property": "surface energy and band edges", "of": {"face": "(0 1 -1 2)", "terminations": ["S, with S at 0.16 Å and Ag2Sc2 at 0.26 Å beneath it as cut", "AgMnScS4, with S at 2.40 Å beneath it as cut"]}, "method": {"name": "r²SCAN on a slab, with HSE06 for the band edges that are marked so", "program": "dft", "known_error": "We haven't tested such a face's values against measurement."}, "notes": ["The slab was started in the crystal's magnetic order, and no other was tried at the face.", "The surface stress is rough: in our test on one face of a metal, it went from 0.8 to 1.9 N/m with the mesh and the thickness.", "The moments are sizes, for each element's outermost atoms, however deep those lie. Each is within a sphere whose radius is about 0.4 of its atom's shortest bond, so a change in that bond at the face changes the value by that alone.", "The cut breaks 5.3 Ag–S (2.76 to 2.78 Å), 5.3 Sc–S (2.56 to 2.60 Å) and 1.8 Mn–S (2.40 Å) bonds per nm², for the two new faces together.", "The slab's two sides differ, so its energy and stress are their means, and any pair of numbers is in the order of the terminations.", "The slab's atoms weren't shaken in DFT, so any distortion that orders the orbitals at the face may have been missed. In our tests with a U on six faces whose ions have a choice of orbitals, shaking lowered two surface energies, by 12 and 23%.", "The slab is bare and stoichiometric. A learned potential (PET-OMat) chose its cut and starting positions, from which r²SCAN relaxed it, with its middle held. A reconstruction may have been missed.", "The remaining notes are on the crystal's structure and ground state.", "r²SCAN can choose the wrong magnetic order, or give one to a crystal that really has none."], "caution": "Some of these results are doubtful; see the notes after them.", "values": {"mean_surface_energy_J_per_m2": null, "ionisation_energy_eV": null, "electron_affinity_eV": null, "mean_tensile_surface_stress_averaged_over_directions_N_per_m": 1.3, "outer_atoms_move_out_from_slab_middle_A": [{"S": 0.35}, {"S": {"least": -0.01, "greatest": 0.31}, "Mn": -0.25, "Sc": -0.16, "Ag": -0.05}], "moment_within_spheres_of_topmost_atoms_μB": [{"Mn": 3.08}, {"Mn": 3.25}], "their_moment_within_spheres_in_the_crystal_μB": [{"Mn": 3.16}, {"Mn": 3.16}]}, "structure": {"cell": {"a": 7.359, "c": 19.335}, "sites": [["Ag", "9d", 0.5, 0, 0.5], ["Mn", "3a", 0, 0, 0], ["Sc", "9e", 0.5, 0, 0], ["S", "6c", 0, 0, 0.2596], ["S", "18h", 0.1547, 0.8453, 0.071]], "relaxed_in": "r²SCAN", "starting_structure": "a calculated one from the Alexandria database", "slab": {"atoms": 90, "thickness_A": 16.0, "surface_cell": {"a": 7.36, "b": 15.44, "gamma": 90.0}}}, "ground_state": {"method": "r²SCAN", "program": "dft", "energy_above_hull_meV_per_atom": 54, "magnetic_order": "antiferromagnetic"}, "notes_on_the_results": {"notes": ["Relaxed in a learned potential, the crystal would itself distort in this face's cell. That may have lowered the surface energy by up to 0.11 J/m², so it isn't given as a value. The slab's free planes may have distorted too, so its other values are less sure.", "Once relaxed, the slab seems to have an electric field inside, which tilts its levels from one face to the other. So its levels are unreliable, and aren't given as values.", "The surface energy isn't converged with thickness, or else the two slabs' spins or orbitals are in different states: a thinner slab gives 0.47 J/m².", "The slab has next to no gap. That may be because its faces have states of their own or charge passes between them, but also because its d or f electrons have filled other orbitals than in the crystal, so all its values are doubtful.", "The surface stress isn't converged with thickness: a thinner slab gives 0.9 N/m.", "Another cut of this face, which the learned potential puts about as low or lower, wasn't calculated to the end or failed a check.", "The remaining notes are on the crystal's structure and ground state.", "Without a U, the gap in r²SCAN of a compound with moments on an open d shell can be several times too narrow."]}, "run_times": {"this_property": ["The learned potential PET-OMat, first guess at the structure, which DFT may not use (30 atoms): 9 s on 4 vCPUs (AMD EPYC).", "The learned potential PET-OMat, screening and relaxations of candidate slabs, 5 runs: from 11 s (at most 96 atoms) to 10 min (at most 96 atoms, 7 faces) on 16 vCPUs (AMD EPYC), summing to 29 min.", "r²SCAN single point, 6 runs (spin-polarised, cell with vacuum): from 7.3 min (150 atoms, 15 k-points) to 52 min (240 atoms, 15 k-points) on 32 vCPUs, summing to 3.1 h.", "r²SCAN single point, 17 runs (spin-polarised): from 53 s (30 atoms, 56 k-points) to 15 min (90 atoms, 32 k-points, cell with vacuum) on 16 vCPUs, summing to 74 min.", "r²SCAN relaxation in a fixed cell, 3 runs (spin-polarised, cell with vacuum): from 8.1 min (150 atoms, 6 k-points, 5 steps) to 38 min (240 atoms, 6 k-points, 8 steps) on 32 vCPUs (Intel Xeon), summing to 57 min.", "r²SCAN relaxation in a fixed cell, 7 runs (spin-polarised, cell with vacuum): from 63 s (60 atoms, 6 k-points, 5 steps) to 9.1 min (90 atoms, 6 k-points, 9 steps) on 16 vCPUs, summing to 31 min.", "r²SCAN single point with band energies (240 atoms, 15 k-points, bands at 10 k-points, spin-polarised, cell with vacuum): 58 min on 32 vCPUs (Intel Xeon).", "r²SCAN single point with band energies, 4 runs (spin-polarised): from 18 s (30 atoms, 32 k-points, bands at 1 k-point) to 20 min (120 atoms, 12 k-points, bands at 17 k-points, cell with vacuum) on 16 vCPUs, summing to 40 min.", "r²SCAN single point with band energies (30 atoms, 16 k-points, bands at 1 k-point, spin-polarised): 40 s on 4 vCPUs (Intel Xeon).", "HSE06 single point with band energies, 2 runs (30 atoms, 16 k-points, bands at 2 k-points, spin-polarised): 45 s to 1.8 min each on 32 vCPUs.", "PBEsol+U single point, 6 runs (30 atoms, 4 k-points, spin-polarised): 12 to 20 s each on 4 vCPUs (AMD EPYC), summing to 1.7 min.", "PBEsol+U search for the lowest filling of the orbitals (30 atoms, 4 k-points, spin-polarised, light settings): 28 s on 4 vCPUs (AMD EPYC).", "HSE06 single point, 3 runs (60 atoms, 6 k-points, spin-polarised, cell with vacuum): 21 to 28 min each on 16 vCPUs (Intel Xeon), summing to 73 min.", "Together these used 228 vCPU-hours.", "These runs were for 5 cuts of its faces together."]}}